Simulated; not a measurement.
{"formula": "Bi4O5I2", "space_group": "P2_1", "property": "orbital make-up of the electronic states", "method": {"name": "r²SCAN, with Löwdin's projections of the states", "program": "our DFT code", "known_error": "In our tests on 61 crystals, our DFT code and VASP agreed within 0.05 eV on a centre and 1 point on a share nine times in ten, but another choice of orbitals often changes a share by 10 to 60% of itself, and typically moves a centre by 0.1 eV, or by 0.3 for an early metal's d and 0.7 for a metal's p."}, "notes": ["Our DFT code projects the states on free atoms' orbitals, made orthogonal by Löwdin's method, and our own script averages over energy, so counts and shares are approximate.", "A shell's centre is the mean energy of the middle 80% of its filled states, over all its element's atoms, and its marks are the means around their 10% and 90% points. Its count includes its share of the bonds, so a formally empty shell has one too.", "What a shell has below the lowest energy that is counted, as in the 2s bands of N, O and F, is left out, so its count can be short.", "Energies are from the valence-band top, and states are counted down to −12 eV, or −17 for Bi 6s. A shell may have gaps between its marks, so its centre is a mean and needn't be a level. Weight in a distant band can pull a mark far out, and the centre too.", "The shares of the highest filled and the lowest empty state are means over any states that are degenerate with them. Those within 0.3 eV can differ, since a flatter band nearby can outweigh that state.", "The rest of the states lies in shells that aren't named, such as most elements' outer s, or in no orbital, as between the atoms.", "These states are calculated without spin–orbit coupling, which would split Bi 6p and I 5p.", "The remaining notes are on the crystal's structure and ground state.", "With spin–orbit coupling a gap in r²SCAN is usually too narrow, so it needn't be nearer the real one than the gap without."], "caution": "The crystal's structure or ground state is in some doubt; see the notes after the results.", "structure": {"cell": {"a": 11.437, "b": 5.74, "c": 15.093, "beta": 100.44}, "sites": [["Bi", "2a", 0.0745, 0, 0.2132], ["Bi", "2a", 0.0891, 0.0294, 0.957], ["Bi", "2a", 0.1213, 0.9126, 0.7031], ["Bi", "2a", 0.233, 0.4294, 0.3617], ["Bi", "2a", 0.2293, 0.4679, 0.1126], ["Bi", "2a", 0.27, 0.4143, 0.8533], ["Bi", "2a", 0.4081, 0.9193, 0.296], ["Bi", "2a", 0.427, 0.917, 0.5398], ["O", "2a", 0.0556, 0.366, 0.2788], ["O", "2a", 0.0803, 0.7049, 0.0875], ["O", "2a", 0.0828, 0.2025, 0.0931], ["O", "2a", 0.1403, 0.1549, 0.8092], ["O", "2a", 0.1375, 0.655, 0.8043], ["O", "2a", 0.1809, 0.3802, 0.9638], ["O", "2a", 0.2566, 0.165, 0.2574], ["O", "2a", 0.2546, 0.6803, 0.2597], ["O", "2a", 0.4239, 0.1557, 0.4192], ["O", "2a", 0.4252, 0.6768, 0.4197], ["I", "2a", 0.1015, 0.8878, 0.4383], ["I", "2a", 0.2753, 0.41, 0.615], ["I", "2a", 0.3775, 0.8998, 0.0437], ["I", "2a", 0.445, 0.9119, 0.7776]], "relaxed_in": "r²SCAN", "starting_structure": "a measured one from the Crystallography Open Database"}, "values": {"filled_shells": {"Bi 6s": {"electrons_per_atom": 1.8, "centre_eV": -8.56, "lower_mark_eV": -10.4, "upper_mark_eV": -1.5}, "Bi 6p": {"electrons_per_atom": 1.5, "centre_eV": -3.56, "lower_mark_eV": -5.7, "upper_mark_eV": -1.6}, "O 2p": {"electrons_per_atom": 5.0, "centre_eV": -2.78, "lower_mark_eV": -6.0, "upper_mark_eV": -1.0}, "I 5p": {"electrons_per_atom": 5.5, "centre_eV": -0.96, "lower_mark_eV": -2.7, "upper_mark_eV": -0.2}}, "shares_within_0.3_eV_of_the_valence_band_top_percent": {"I 5p": 81, "O 2p": 12, "Bi 6s": 4, "Bi 6p": 2, "the rest": 1}, "shares_within_0.3_eV_of_the_conduction_band_bottom_percent": {"Bi 6p": 73, "O 2p": 6, "I 5p": 4, "Bi 6s": 1, "the rest": 16}, "shares_of_the_highest_filled_state_percent": {"I 5p": 92, "O 2p": 5, "Bi 6s": 2, "the rest": 1}, "shares_of_the_lowest_empty_state_percent": {"Bi 6p": 74, "O 2p": 5, "I 5p": 2, "the rest": 18}}, "ground_state": {"method": "r²SCAN", "program": "our DFT code", "energy_above_hull_meV_per_atom": 0, "magnetic_order": "none"}, "notes_on_the_results": {"notes": ["The remaining notes are on the crystal's structure and ground state.", "The ground state's band edges weren't searched for again with spin–orbit coupling, so its gap with that may be too wide.", "Without spin–orbit coupling, a wide gap in r²SCAN of an oxide of Bi is typically within about 10% of the measured edge of absorption."]}, "run_times": {"this_property": ["Our DFT code, r²SCAN single point with density of states (44 atoms, 45 k-points, 200-point k-mesh for the density of states): 14 min on 16 vCPUs (Intel Xeon)."]}}